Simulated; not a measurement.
{"formula": "K2NpCl7", "space_group": "C2/c", "property": "magnetic ground state among collinear orders", "method": {"name": "r²SCAN+U (U = 1 eV on Np)", "program": "dft", "known_error": "Our tests don't give its error for the magnetic order of a compound of Np or Pu, and it can choose the wrong order, or give one to a crystal that really has none."}, "notes": ["The moments are spins alone, and a site's is that within a sphere whose radius is about 0.4 of its atom's shortest bond.", "A label such as Cl1 counts that element's sites, in the structure's order.", "The values with spin–orbit coupling rest on a further run, with no atom moved and the spins started along c. All the others leave it out. A small change in an actinide's spin doesn't show that the coupling matters little.", "The moments on neptunium are the spins alone, without the orbital moment, which opposes the spin and is usually as large or larger. The real moments on neptunium, and their order, may be quite different, or they may vanish."], "caution": "Some of these results are doubtful; see the notes after them.", "values": {"magnetic_order": "ferromagnetic", "kind_of_order_is_decided_in_this_method": false, "net_moment_μB_per_formula_unit": 2.0, "magnetisation_T": 0.073, "site_moments_μB": {"Np": 2.22, "Cl1": -0.06, "Cl2": -0.1, "Cl3": -0.04}, "with_spin_orbit": {"sizes_of_spin_moments_μB": {"Np": 2.04}, "net_spin_moment_μB_per_formula_unit": 1.9}, "without_it_on_the_same_k_points": {"sizes_of_spin_moments_μB": {"Np": 2.22}, "net_spin_moment_μB_per_formula_unit": 2.0}, "list_of_orders": [{"order": "spins opposed in none of the Np–Np pairs at 6.14 Å and all at 6.91 Å", "energy_meV_per_magnetic_atom": -0.1}, {"order": "spins opposed in none of the Np–Np pairs at 6.14 Å and half at 6.91 Å", "energy_meV_per_magnetic_atom": -0.1}, {"order": "spins opposed in half of the Np–Np pairs at 6.14 Å and all at 6.91 Å", "energy_meV_per_magnetic_atom": 0.0}, {"order": "parallel spins", "energy_meV_per_magnetic_atom": 0}, {"order": "spins opposed in all of the Np–Np pairs at 6.14 Å and half at 6.91 Å", "energy_meV_per_magnetic_atom": 0.2}]}, "structure": {"cell": {"a": 16.767, "b": 8.417, "c": 11.563, "beta": 128.64}, "sites": [["K", "8f", 0.1985, 0.0623, 0.3007], ["Np", "4e", 0, 0.623, 0.25], ["Cl", "4e", 0, 0.9352, 0.25], ["Cl", "8f", 0.0825, 0.3462, 1.0209], ["Cl", "8f", 0.1217, 0.3655, 0.3672], ["Cl", "8f", 0.1663, 0.3039, 0.7815]], "relaxed_in": "r²SCAN+U (U = 1 eV on Np)", "starting_structure": "a calculated one from the Alexandria database"}, "ground_state": {"method": "r²SCAN+U", "program": "dft", "energy_above_hull_meV_per_atom": 119}, "notes_on_the_results": {"notes": ["A second start reached a lower form with another magnetic state, so the kind of order isn't decided.", "By their coarse meshes of k-points, the list's energies can be several meV off.", "The lowest orders that were compared lie within 1 meV per magnetic atom of each other, so in this method the crystal would order only below about 10 K, if at all, unless other pairs of spins couple more strongly.", "Started from a learned potential's guess instead, DFT relaxes the crystal into another form, with space group C2/c and 30.46 Å³ per atom, which is 26 meV per atom lower, and which the energy above the hull doesn't count. That form is antiferromagnetic, with moments of up to 2.23 μB within atomic spheres.", "The magnetic order is undecided, since the lowest states are too close to rank with confidence. One of them has opposed spins and no net moment, and the values are for another.", "No state is clearly lower than this one, of those found from 15 collinear starts. The list's distances and energies, per Np, are from rougher runs with fewer k-points, on the structure relaxed from parallel spins. With the full k-points, and relaxed only where that promised a gain, the best other state lies 0.1 meV per Np lower. That is so slight that parallel spins are shown by convention. In the rougher runs, an opposed order at +0.2 meV per Np has a gap in r²SCAN+U that is 0.07 eV wider than parallel spins'. The list leaves out further states, from +0.1 up.", "The electrons with a U may settle in several states, and this is the lowest that a search found in this cell."]}}